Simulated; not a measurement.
{"material": "amorphous SiO₂/largely crystalline HfO₂ with an oxide layer of Ba, at 10.9×10¹⁴ cations/cm²", "family": "thinner and thicker dipole layers between amorphous silica and largely crystalline hafnia", "design": {"dopant": "Ba", "codopant": null, "share": 50, "cations": 12}, "added_cations_1e14_per_cm2": {"Ba": 10.88}, "method": "Learned potentials made this structure. NEP89 quenched the two films, and PET-MAD relaxed them, and then, with every mass set to 25 u, melted the middle of the stack at 5000 K, held it at 3200 K for 4.5 ps, cooled it to 1400 K in 9 ps and then to 100 K, and relaxed it. r²SCAN at 500 eV (PAW, Γ point, dipole correction) then relaxed it for up to 12 steps, towards 0.12 eV/Å. Atoms tagged 0 stayed where the potentials put them, and those tagged 2 moved as one body. The undoped stacks' and crystalline oxides' values were calculated beforehand in the DFT code, with the same PAW files. A threshold shift is the vacuum step of a blank, which is the same stack with a layer of HfO₂, less this stack's. The blank's layer has as many cations as this one. What HSE06 adds to the blank is taken from a blank with eight. No cell was tested for whether bonds still join the silica to the hafnia.", "check_against_measurements": "At this dose the method failed its check. With La, Al and Y, mean shifts from the blank were 0.37 V off, where predicting no shift gives 0.29, though the three came out in the measured order. From the stack with no layer, which wasn't the check's zero, they were 0.20 V off. The measured values were interpolated or scaled from other doses, and the other elements and quantities are unchecked at this one. No measured shift was compared for Ba.", "limits": "There is no silicon channel, gate metal or fixed charge, and the layer was put at the interface by hand. The potentials have no explicit long-range electrostatics. PET-MAD's energies favour large dipoles more than r²SCAN's do, so it probably exaggerates differences between layers. The slab's free faces can set its gap. The melt's height is fixed by an assumed volume for each oxide, which the added thickness mostly repeats.", "note": "This is one small glass. Its step scatters from glass to glass by 0.6 to 1.2 V, depending on the layer, so only the mean of many is a prediction. A state's shares are as the DFT code divides it among the atoms, and another division would give other shares.", "zero_of_the_shifts": "The blank only adds HfO₂ to HfO₂, which should shift nothing, yet its vacuum step lies 0.41 ± 0.05 V from that of the stack with no layer, for an unknown cause. So the zero of these shifts is unsure by about that much, and those from the blank were mostly more negative than the measured ones.", "threshold_shift_of_all_cells_V": {"mean": -1.905, "standard_error": 0.092, "cells": 128, "mean_from_the_stack_with_no_layer": -1.495}, "r2SCAN": {"vacuum_step_hafnia_less_silica_eV": -0.175, "slab_gap_eV": 3.826, "highest_filled_state_shares": {"Si": 0.0, "O": 0.95, "Hf": 0.05, "Ba": 0.0}, "lowest_empty_state_shares": {"Si": 0.05, "O": 0.62, "Hf": 0.06, "Ba": 0.27}, "threshold_shift_V": -1.408, "largest_force_left_eV_per_angstrom": 0.083, "dopants": {"Ba": {"effective_coordination_number": 5.35, "oxygen_bond_angstrom": 2.708, "share_of_its_oxygens_on_Si": 0.47, "share_of_its_oxygens_on_Hf": 0.56}}, "Si_O_Si_bridges": 42, "oxygens_on_one_Si": 12, "O_O_bonds": 0}, "structure_from_the_learned_potentials": {"cell_angstrom": [10.5, 10.5, 31.0], "elements": "Si Si O O O O O Si O O Si O O O Si O O O Si O O Si Si O O O O Si O O O O Si O Si O Si O Si O O O O O Si O Si Si Si O O Si Si O O O O O O Si O O O O O Si O Si Si O Si O O O O Hf O Hf Hf Hf O O O O O O Hf Hf Hf O O O Hf Hf Hf O O O O O Hf O O O O Hf Hf O O Hf O Hf O O O Hf Hf O O O Hf Hf O O Hf O Hf Hf O Hf O Hf O O O O O O O O O O O O Ba Ba Ba O O O O Ba Ba O O Ba O Ba O Ba O O O Ba Ba Ba Ba O", "tags": "000111010100000011001001000110110001111011011111100000000101101100010110222122122112112112122112112122221111222212121212121111222122111111112222111111111111111111111111", "positions_angstrom": [[7.484, 8.54, 6.051], [7.099, 0.85, 6.04], [1.597, 6.34, 5.709], [2.609, 8.938, 10.084], [4.033, 7.762, 13.237], [7.83, 2.689, 9.782], [4.735, 9.194, 8.718], [2.924, 2.352, 15.135], [6.748, 2.186, 5.173], [1.716, 3.913, 12.283], [2.865, 2.581, 6.176], [6.34, 3.605, 7.284], [8.898, 7.745, 6.098], [1.711, 3.65, 5.739], [1.023, 4.974, 6.35], [5.766, 0.5, 6.94], [1.537, 6.987, 12.882], [6.119, 8.633, 11.97], [5.43, 6.338, 5.815], [4.28, 2.982, 5.536], [5.22, 2.269, 9.412], [6.027, 9.98, 8.19], [9.657, 0.68, 7.87], [4.699, 6.565, 10.956], [5.428, 6.012, 7.43], [2.886, 7.628, 7.666], [1.308, 4.886, 7.952], [2.845, 6.798, 13.795], [1.087, 6.243, 10.342], [9.919, 5.189, 6.159], [6.724, 0.202, 9.476], [2.454, 6.997, 15.33], [6.574, 5.019, 8.067], [10.076, 2.051, 8.664], [5.82, 3.424, 5.743], [2.834, 1.885, 10.406], [6.546, 1.727, 10.172], [3.415, 5.269, 13.717], [0.405, 6.766, 11.746], [6.456, 7.503, 5.385], [4.57, 4.103, 11.762], [9.686, 4.637, 9.381], [7.07, 8.876, 7.599], [10.023, 8.07, 11.593], [4.792, 5.05, 10.413], [6.281, 4.988, 9.671], [5.361, 7.251, 12.322], [3.26, 3.974, 12.744], [0.072, 3.869, 12.442], [3.097, 2.569, 7.776], [2.08, 8.963, 5.58], [1.762, 10.338, 6.41], [2.645, 7.499, 6.061], [8.332, 1.097, 7.06], [2.472, 10.2, 7.854], [7.482, 9.965, 5.239], [10.321, 6.966, 8.109], [10.056, 5.433, 12.26], [4.007, 6.961, 5.372], [0.411, 5.684, 9.011], [3.628, 2.683, 13.639], [2.395, 1.121, 5.655], [9.515, 10.078, 9.016], [3.695, 4.382, 9.45], [0.201, 0.15, 6.739], [9.241, 6.435, 6.988], [7.943, 5.784, 7.679], [9.399, 3.068, 9.733], [3.154, 8.936, 8.588], [2.084, 1.009, 14.935], [3.631, 2.706, 9.303], [5.884, 4.93, 5.087], [5.642, 4.14, 23.896], [5.645, 7.641, 23.89], [8.17, 0.647, 24.091], [6.338, 2.045, 20.027], [8.167, 7.645, 24.088], [4.386, 0.64, 25.474], [5.189, 9.186, 18.97], [9.636, 4.143, 25.486], [2.916, 7.637, 24.081], [7.036, 9.319, 22.276], [4.324, 6.607, 21.047], [0.395, 0.653, 23.892], [9.29, 3.684, 17.017], [7.148, 4.064, 19.926], [4.387, 4.138, 25.479], [8.105, 7.962, 17.802], [3.053, 0.454, 21.721], [5.676, 2.392, 25.854], [6.419, 8.86, 17.282], [0.392, 4.14, 23.903], [9.636, 7.644, 25.475], [2.76, 6.737, 19.885], [7.686, 5.963, 20.474], [3.236, 2.386, 25.908], [6.661, 7.732, 19.996], [0.854, 0.095, 17.648], [0.428, 9.395, 25.837], [1.956, 9.37, 22.311], [1.804, 9.391, 24.369], [0.394, 7.639, 23.892], [2.92, 0.643, 24.083], [3.237, 9.388, 25.895], [7.583, 1.709, 21.576], [8.228, 10.303, 20.912], [7.537, 4.099, 17.664], [6.522, 4.679, 16.137], [8.486, 5.898, 25.907], [9.639, 0.644, 25.477], [5.647, 0.65, 23.894], [1.8, 2.39, 24.382], [6.42, 2.388, 18.007], [5.675, 9.391, 25.841], [6.75, 6.092, 22.214], [7.052, 5.893, 24.379], [0.389, 9.995, 19.433], [8.167, 4.144, 24.1], [8.03, 6.024, 18.389], [3.237, 5.893, 25.905], [5.61, 7.906, 21.83], [7.054, 9.395, 24.378], [4.404, 0.15, 17.92], [4.497, 9.42, 20.947], [5.716, 0.867, 16.414], [6.677, 0.103, 19.599], [4.385, 7.638, 25.469], [1.8, 5.888, 24.382], [8.489, 9.394, 25.906], [0.346, 7.583, 21.765], [0.426, 5.895, 25.853], [7.052, 2.394, 24.384], [1.806, 6.138, 21.929], [1.131, 7.995, 19.87], [9.8, 9.24, 21.511], [3.789, 7.778, 18.465], [2.783, 4.99, 19.03], [4.487, 1.93, 20.64], [2.115, 2.24, 22.255], [9.49, 6.169, 21.157], [8.488, 2.393, 25.913], [5.676, 5.892, 25.846], [0.428, 2.39, 25.856], [2.916, 4.139, 24.097], [3.975, 4.203, 21.779], [4.056, 5.296, 16.664], [4.346, 0.135, 12.301], [2.067, 3.554, 15.815], [6.304, 6.258, 13.14], [10.058, 2.874, 11.222], [4.995, 10.237, 14.993], [0.002, 5.463, 15.618], [2.694, 2.23, 18.438], [9.016, 7.767, 16.127], [9.722, 1.007, 20.084], [0.923, 0.106, 10.631], [4.289, 2.307, 16.078], [8.036, 8.242, 10.124], [9.002, 9.166, 19.034], [2.71, 9.39, 16.27], [9.945, 3.409, 13.828], [6.403, 1.609, 11.75], [7.476, 0.961, 15.544], [10.049, 3.004, 21.617], [10.0, 1.523, 15.87], [7.221, 8.907, 14.491], [6.841, 3.764, 13.652], [2.064, 0.45, 20.076]]}, "structure_after_r2SCAN": {"cell_angstrom": [10.5, 10.5, 31.0], "elements": "Si Si O O O O O Si O O Si O O O Si O O O Si O O Si Si O O O O Si O O O O Si O Si O Si O Si O O O O O Si O Si Si Si O O Si Si O O O O O O Si O O O O O Si O Si Si O Si O O O O Hf O Hf Hf Hf O O O O O O Hf Hf Hf O O O Hf Hf Hf O O O O O Hf O O O O Hf Hf O O Hf O Hf O O O Hf Hf O O O Hf Hf O O Hf O Hf Hf O Hf O Hf O O O O O O O O O O O O Ba Ba Ba O O O O Ba Ba O O Ba O Ba O Ba O O O Ba Ba Ba Ba O", "tags": "000111010100000011001001000110110001111011011111100000000101101100010110222122122112112112122112112122221111222212121212121111222122111111112222111111111111111111111111", "positions_angstrom": [[7.484, 8.54, 6.051], [7.099, 0.85, 6.04], [1.597, 6.34, 5.709], [2.6, 8.893, 10.073], [4.249, 7.513, 13.351], [7.86, 2.673, 9.824], [4.735, 9.194, 8.718], [3.452, 1.88, 15.016], [6.748, 2.186, 5.173], [1.929, 3.641, 12.221], [2.865, 2.581, 6.176], [6.34, 3.605, 7.284], [8.898, 7.745, 6.098], [1.711, 3.65, 5.739], [1.023, 4.974, 6.35], [5.766, 0.5, 6.94], [1.76, 6.858, 12.842], [6.312, 8.379, 11.934], [5.43, 6.338, 5.815], [4.28, 2.982, 5.536], [5.285, 2.231, 9.377], [6.027, 9.98, 8.19], [9.657, 0.68, 7.87], [4.72, 6.432, 11.036], [5.428, 6.012, 7.43], [2.886, 7.628, 7.666], [1.308, 4.886, 7.952], [3.019, 6.53, 13.791], [1.056, 6.232, 10.362], [9.919, 5.189, 6.159], [6.768, 0.168, 9.459], [2.668, 6.612, 15.342], [6.574, 5.019, 8.067], [10.076, 2.051, 8.664], [5.82, 3.424, 5.743], [2.907, 1.824, 10.358], [6.585, 1.676, 10.171], [3.561, 5.002, 13.646], [0.492, 6.626, 11.862], [6.456, 7.503, 5.385], [4.756, 3.914, 11.674], [9.685, 4.631, 9.403], [7.07, 8.876, 7.599], [9.984, 7.853, 11.858], [4.866, 4.96, 10.419], [6.34, 4.976, 9.662], [5.532, 7.034, 12.361], [3.482, 3.706, 12.676], [0.308, 3.656, 12.458], [3.097, 2.569, 7.776], [2.08, 8.963, 5.58], [1.762, 10.338, 6.41], [2.645, 7.499, 6.061], [8.332, 1.097, 7.06], [2.472, 10.2, 7.854], [7.482, 9.965, 5.239], [10.321, 6.966, 8.109], [10.291, 5.222, 12.394], [4.007, 6.961, 5.372], [0.409, 5.676, 9.021], [3.977, 2.444, 13.53], [2.395, 1.121, 5.655], [9.556, 10.082, 9.024], [3.754, 4.343, 9.438], [0.201, 0.15, 6.739], [9.241, 6.435, 6.988], [7.943, 5.784, 7.679], [9.424, 3.056, 9.748], [3.154, 8.936, 8.588], [2.71, 0.503, 14.642], [3.695, 2.67, 9.281], [5.884, 4.93, 5.087], [6.498, 3.54, 23.655], [6.501, 7.04, 23.648], [9.026, 0.046, 23.849], [7.105, 1.507, 19.834], [9.023, 7.044, 23.846], [5.242, 0.04, 25.232], [5.923, 8.693, 18.781], [10.492, 3.542, 25.244], [3.772, 7.037, 23.839], [7.877, 8.739, 22.037], [5.172, 6.044, 20.801], [1.251, 0.053, 23.651], [9.819, 3.071, 16.942], [7.829, 3.573, 19.685], [5.243, 3.538, 25.238], [8.78, 7.521, 17.629], [3.867, -0.119, 21.511], [6.532, 1.792, 25.612], [7.128, 8.468, 17.08], [1.248, 3.54, 23.661], [10.492, 7.043, 25.233], [3.566, 6.188, 19.702], [8.504, 5.436, 20.203], [4.092, 1.786, 25.667], [7.46, 7.198, 19.721], [1.586, -0.371, 17.494], [1.284, 8.794, 25.595], [2.77, 8.763, 22.067], [2.66, 8.79, 24.128], [1.25, 7.039, 23.65], [3.776, 0.043, 23.842], [4.093, 8.788, 25.653], [8.374, 1.226, 21.374], [9.043, 9.804, 20.723], [8.088, 3.61, 17.49], [7.071, 4.242, 15.964], [9.342, 5.298, 25.666], [10.495, 0.044, 25.236], [6.503, 0.05, 23.653], [2.656, 1.79, 24.141], [7.013, 1.882, 17.803], [6.531, 8.791, 25.6], [7.607, 5.535, 21.955], [7.908, 5.292, 24.137], [1.199, 9.447, 19.277], [9.023, 3.543, 23.858], [8.817, 5.524, 18.104], [4.093, 5.293, 25.664], [6.454, 7.336, 21.604], [7.91, 8.794, 24.136], [5.119, -0.337, 17.771], [5.316, 8.855, 20.768], [6.384, 0.354, 16.226], [7.48, -0.406, 19.413], [5.241, 7.037, 25.227], [2.656, 5.287, 24.14], [9.345, 8.793, 25.664], [1.145, 6.998, 21.534], [1.282, 5.295, 25.612], [7.908, 1.794, 24.143], [2.637, 5.561, 21.658], [1.922, 7.428, 19.646], [10.576, 8.622, 21.248], [4.57, 7.254, 18.249], [3.58, 4.468, 18.805], [5.292, 1.337, 20.487], [2.936, 1.675, 22.01], [10.316, 5.554, 20.895], [9.344, 1.792, 25.671], [6.532, 5.291, 25.604], [1.284, 1.79, 25.614], [3.772, 3.539, 23.855], [4.846, 3.653, 21.568], [4.596, 4.92, 16.42], [4.582, -0.159, 12.436], [2.566, 2.956, 15.831], [6.491, 5.996, 13.096], [10.143, 2.81, 11.197], [5.611, 9.749, 14.824], [0.451, 5.012, 15.73], [3.454, 1.735, 18.313], [9.621, 7.322, 15.923], [10.603, 0.471, 20.01], [1.032, 0.156, 10.64], [4.878, 1.773, 15.843], [8.177, 8.204, 10.093], [9.775, 8.717, 18.786], [3.394, 8.941, 16.14], [10.276, 3.068, 13.825], [6.499, 1.49, 11.74], [8.133, 0.392, 15.35], [10.863, 2.58, 21.401], [10.616, 0.994, 15.776], [7.897, 8.432, 14.261], [7.261, 3.502, 13.483], [2.925, -0.165, 19.844]]}, "run_times": ["melt and quench of 2 cells with the learned potential PET-MAD, 64 runs (168 atoms): 2,013 to 5,289 s each on 4 vCPUs (AMD EPYC, Intel Xeon).", "r²SCAN relaxation, 127 runs (168 atoms): 137 to 1,746 s each on 16 vCPUs (AMD EPYC, Intel Xeon).", "HSE06 single point, 4 runs (168 atoms): 495 to 1,125 s each on 16 vCPUs (AMD EPYC, Intel Xeon).", "r²SCAN relaxation (168 atoms): 643 s on 16 vCPUs (AMD EPYC)."]}